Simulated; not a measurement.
{"formula": "La6AlSn", "space_group": "P4/mmm", "property": "magnetic ground state among collinear orders", "method": {"name": "r²SCAN", "program": "dft", "known_error": "On metals with no moment on V to Ni or in an f shell in our tests, it told rightly whether a magnet has a net moment or is an antiferromagnet in 4 of 7, gave moments to 7 of 18 that have no magnetic order, and made weak magnets' moments several times too large. Its competing phases and elements may have used any of our builds. Put on one zero, their energies agreed within 0.13 meV per atom in nine of ten, but about one magnetic run in fifty ended in another state."}, "notes": ["The moments are spins alone, and a site's is that within a sphere whose radius is about 0.4 of its atom's shortest bond.", "A label such as La1 counts that element's sites, in the structure's order.", "The values with spin–orbit coupling rest on a further run, with no atom moved and the spins started along c. All the others leave it out.", "The polarisation is averaged over about 0.1 eV."], "caution": "Some of these results are doubtful; see the notes after them.", "values": {"magnetic_order": "ferromagnetic", "kind_of_order_is_decided_in_this_method": false, "net_moment_μB_per_formula_unit": 0.76, "magnetisation_T": 0.035, "site_moments_μB": {"La1": 0.07, "La2": 0.08, "La3": 0.09}, "spin_polarisation_at_fermi_level_percent": 1, "with_spin_orbit": {"sizes_of_spin_moments_μB": {"La": 0.28}, "net_spin_moment_μB_per_formula_unit": 2.65}, "without_it_on_the_same_k_points": {"sizes_of_spin_moments_μB": {"La": 0.28}, "net_spin_moment_μB_per_formula_unit": 2.64}, "list_of_orders": [{"order": "parallel spins", "energy_meV_per_magnetic_atom": 0}, {"order": "no moments", "energy_meV_per_magnetic_atom": 4.0}]}, "structure": {"cell": {"a": 5.025, "c": 10.043}, "sites": [["La", "1a", 0, 0, 0], ["La", "1b", 0, 0, 0.5], ["La", "4i", 0, 0.5, 0.2465], ["Al", "1c", 0.5, 0.5, 0], ["Sn", "1d", 0.5, 0.5, 0.5]], "relaxed_in": "r²SCAN", "starting_structure": "a calculated one from the Alexandria database"}, "ground_state": {"method": "r²SCAN", "program": "dft", "energy_above_hull_meV_per_atom": 19}, "notes_on_the_results": {"notes": ["By their coarse meshes of k-points, the list's energies can be several meV off.", "The magnetic order is undecided, since the lowest states are too close to rank with confidence. One of them has no moments, and the values are for another. DFT often gives a metal weak moments that the real one lacks, so this one's may not be real.", "This is the lowest state found from seven collinear starts. The list's distances and energies, per La, are from rougher runs with fewer k-points, on the structure relaxed from parallel spins. With the full k-points, and relaxed only where that promised a gain, the best other state lies 0.4 meV per La higher.", "Its states at the Fermi level have no value with spin–orbit coupling, since the ground state and the further runs with it and without it don't all have the same net moment, which may or may not be the coupling's doing."]}}